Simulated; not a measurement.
{"formula": "Hf4Ti3Nb", "space_group": "Pmm2", "property": "relaxed structure and formation energy", "method": {"name": "r²SCAN", "program": "dft", "known_error": "On alloys and other crystals with few anions or none in our tests, it missed measured formation enthalpies by 0.05 eV per atom and volumes by 1.5% on average. Its competing phases and elements may have used any of our builds. Put on one zero, their energies agreed within 0.13 meV per atom in nine of ten, but about one magnetic run in fifty ended in another state."}, "notes": ["A learned potential took the relaxation's first steps, and DFT finished it. No distortion of lower symmetry was looked for, except any that an order of spins or orbitals brings, so the crystal may be unstable against one.", "The values with spin–orbit coupling rest on a further run, with no atom moved. All the others leave it out.", "The hull is built from a list of measured and predicted phases of these elements, in the same method. Most of those were relaxed by a learned potential and then loosely by DFT, which in a few left the potential's cell as it was.", "In our tests the cohesive energies of 22 transition metals missed by 0.4 eV per atom on average, and a compound carries its elements' errors in proportion.", "The states at the Fermi level are averaged over about 0.1 eV.", "A label such as Hf1 counts that element's sites, in the structure's order.", "The formation energy is relative to hcp Hf, ω-Ti (lower in r²SCAN than its usual form) and bcc Nb.", "Our list of phases has no other structure of this formula, so none was compared."], "structure": {"cell": {"a": 3.009, "b": 4.714, "c": 11.239}, "sites": [["Hf", "1a", 0, 0, 0], ["Hf", "1b", 0, 0.5, 0.3582], ["Hf", "1c", 0.5, 0, 0.5025], ["Hf", "1d", 0.5, 0.5, 0.8521], ["Ti", "1a", 0, 0, 0.74], ["Ti", "1b", 0, 0.5, 0.6171], ["Ti", "1c", 0.5, 0, 0.2434], ["Nb", "1d", 0.5, 0.5, 0.1122]], "relaxed_in": "r²SCAN", "before_relaxation": {"source": "a calculated one from the Alexandria database", "space_group": "Pmm2", "cell": {"a": 3.02, "b": 4.694, "c": 11.268}, "sites": [["Hf", "1a", 0, 0, 0], ["Hf", "1b", 0, 0.5, 0.359], ["Hf", "1c", 0.5, 0, 0.5036], ["Hf", "1d", 0.5, 0.5, 0.8519], ["Ti", "1a", 0, 0, 0.742], ["Ti", "1b", 0, 0.5, 0.6162], ["Ti", "1c", 0.5, 0, 0.2442], ["Nb", "1d", 0.5, 0.5, 0.1132]]}}, "values": {"formation_energy_eV_per_atom": 0.046, "energy_above_hull_meV_per_atom": 55, "cohesive_energy_eV_per_atom": 5.7, "band_gap_eV": 0.0, "states_at_fermi_level_per_eV_per_atom": 0.89, "unenhanced_sommerfeld_coefficient_mJ_per_K2_per_mol_of_atoms": 2.1, "density_g_per_cm3": 9.9, "volume_Å3_per_atom": 19.93, "magnetic_order": "none", "formation_energy_with_spin_orbit_eV_per_atom": 0.04, "band_gap_with_spin_orbit_eV": 0.0, "states_at_fermi_level_with_spin_orbit_per_eV_per_atom": 0.9, "dimensions_of_bonding": 3, "is_polar": true, "nearest_neighbours_Å": {"Ti–Ti": 2.73, "Ti–Nb": 2.78, "Hf–Ti": 2.91, "Hf–Nb": 2.92}, "neighbours": {"Hf1": "3 Ti (1 at 2.92 and 2 at 3.12 Å), 6 Hf (2 at 3.01 and 4 at 3.25 Å) and 4 Nb at 3.07 Å", "Hf2": "5 Ti (1 at 2.91 and 4 at 3.08 Å), 6 Hf (2 at 3.01 and 4 at 3.23 Å) and 2 Nb at 3.15 Å", "Hf3": "7 Ti (1 at 2.91, 2 at 3.06 and 4 at 3.08 Å) and 6 Hf (2 at 3.01 and 4 at 3.23 Å)", "Hf4": "1 Nb at 2.92 Å, 6 Hf (2 at 3.01 and 4 at 3.25 Å) and 6 Ti (2 at 3.04 and 4 at 3.07 Å)", "Ti1 and Ti2": "4 Ti at 2.73 to 3.01 Å and 7 Hf at 2.91 to 3.08 Å", "Ti3": "2 Nb at 2.78 Å, 7 Hf (1 at 2.91, 4 at 3.08 and 2 at 3.12 Å) and 2 Ti at 3.01 Å", "Nb": "2 Ti at 2.78 Å, 7 Hf (1 at 2.92, 4 at 3.07 and 2 at 3.15 Å) and 2 Nb at 3.01 Å"}, "lowest_mixture_of_other_formulas": [{"formula": "HfTi2", "space_group": "P6/mmm", "share_of_atoms": 0.562, "formation_energy_eV_per_atom": -0.017, "structure_is_from": "OQMD"}, {"formula": "Hf", "share_of_atoms": 0.312}, {"formula": "Nb", "share_of_atoms": 0.125}], "energy_above_that_mixture_meV_per_atom": 55}, "notes_on_the_results": {"notes": ["No lower state came from starting with parallel or opposed spins."]}, "run_times": {"relaxation_and_ground_state": ["The learned potential PET-MAD, first guess at the structure, which DFT may not use (8 atoms): 11 s on 4 vCPUs (AMD EPYC).", "r²SCAN single point, 18 runs (8 atoms): from 13 s (192 k-points, light settings) to 55 s (192 k-points, spin-polarised, light settings) on 4 vCPUs (AMD EPYC), summing to 12 min.", "r²SCAN single point, 2 runs (16 atoms, 96 k-points, spin-polarised, light settings): 26 to 29 s each on 16 vCPUs (AMD EPYC).", "r²SCAN relaxation (8 atoms, 252 k-points, 5 steps): 19 s on 16 vCPUs (Intel Xeon).", "r²SCAN single point with band energies (8 atoms, 294 k-points, bands at 264 k-points): 19 s on 16 vCPUs (AMD EPYC).", "r²SCAN single point with density of states (8 atoms, 120 k-points, 960-point k-mesh for the density of states): 26 s on 4 vCPUs (AMD EPYC).", "r²SCAN+SOC single point with density of states (8 atoms, 120 k-points, 960-point k-mesh for the density of states): 38 s on 16 vCPUs (AMD EPYC).", "Together these used 85 vCPU-minutes."]}}